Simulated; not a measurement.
{"material": "amorphous B₀.₉Nb₀.₁O₁.₆ on GaN", "family": "amorphous insulators on GaN and silicon carbide", "design": {"channel": "GaN", "host": "B", "guest": "Nb", "share": 0.1, "nitrogen": 0}, "what": "one cell of amorphous B₀.₉Nb₀.₁O₁.₆", "formula": "Nb5B45O80", "method": "Quenched from the melt with the learned potential PET-MAD, which also gave the vibrations, and relaxed with its cell in r²SCAN (our DFT code). The gap with vibrations is from one snapshot, so its difference from the gap at rest is noisy. A gap is at Γ. It passes over one filled level for every 20 anions, and up to as many empty ones that are spread over fewer than ten atoms. The optical permittivity is from r²SCAN in VASP.", "check_against_measurements": {"summary": "Barriers for holes were compared with 18 photoemission values from three groups, mostly of simple oxides on GaN. A change of insulator within one group's values was 0.63 eV off, against 1.03 eV for predicting no change, but among the metal oxides alone it was hardly better than predicting no change. Barriers for electrons failed the same check (1.6 eV off, no better than no change), and oxynitrides, the interface's own dipole and the other properties are unchecked.", "properties": {"barrier for holes": {"bar": "missed, with an error in a change of 0.63 eV, where 0.5 was allowed and predicting no change gives 1.03", "least_change_taken_as_resolved": "0.65 eV"}}, "failed": {"barrier for electrons": "an error in a change of 1.63 eV, against a bar of 0.50 and 1.60 for predicting no change"}}, "known_limit": "Against 12 measured cases on GaN and SiC, ten of this method's conduction edges were within about 0.8 eV, as often high as low. MgO's was about 3 eV too low, and that of an oxide of Al and Ti 1.5 eV too high. So a change in the barrier for electrons between insulators was no better than predicting none.", "caveats": ["By our own rule, a cell is partly crystallised if its cations' strongest Bragg peak is over half a perfect crystal's. Glassy ones have 0.15 to 0.4 of it, and some lie between.", "The hybrid's gaps of these glasses can miss those of real films by about 2 eV either way. Silica's is 9.9 eV against a measured 8.9 (Afanas'ev and Stesmans, 2000), and MgO's barriers on GaN are 2.3 eV for holes and 0.1 for electrons, against a measured 1.2 and 2.8 (Supardan and colleagues, 2019)."], "quench_ps": 14.1, "partly_crystallised": false, "density_g_cm3": 2.028, "optical_permittivity_zz": 2.228, "gap_ev": {"r2scan": 4.56, "hse06": 5.723, "dielectric_dependent_pbe0": 8.537, "dielectric_dependent_pbe0_with_vibrations": 7.934}, "cations": {"B": {"anions_around": 3.0, "median_bond_angstrom": 1.366}, "Nb": {"anions_around": 5.0, "median_bond_angstrom": 1.925}}, "largest_force_left_ev_angstrom": 0.256, "structure_from_learned_potential": {"lattice_angstrom": [[12.347, 0.0, 0.0], [0.0, 12.347, 0.0], [0.0, 0.0, 12.347]], "sites_fractional": [["B", 0.683, 0.4247, 0.0176], ["Nb", 0.4303, 0.7594, 0.9695], ["B", 0.9736, 0.2271, 0.323], ["O", 0.3966, 0.7302, 0.118], ["O", 0.091, 0.2878, 0.7429], ["B", 0.6813, 0.5782, 0.7713], ["B", 0.7268, 0.2652, 0.6918], ["O", 0.2354, 0.4315, 0.1692], ["B", 0.1829, 0.4629, 0.9373], ["O", 0.9142, 0.5858, 0.2692], ["O", 0.6777, 0.6085, 0.4844], ["B", 0.9606, 0.1281, 0.468], ["O", 0.8112, 0.3346, 0.6786], ["O", 0.7048, 0.6744, 0.7254], ["B", 0.9957, 0.657, 0.9466], ["O", 0.8146, 0.7548, 0.5942], ["B", 0.8153, 0.73, 0.0263], ["O", 0.1442, 0.4956, 0.8396], ["O", 0.75, 0.8505, 0.439], ["O", 0.9108, 0.2404, 0.1002], ["O", 0.8911, 0.1588, 0.2964], ["O", 0.5629, 0.7772, 0.8776], ["Nb", 0.8933, 0.0893, 0.1506], ["B", 0.7933, 0.4445, 0.6866], ["B", 0.2076, 0.8023, 0.5809], ["O", 0.0523, 0.5423, 0.4896], ["O", 0.0737, 0.9452, 0.7719], ["B", 0.5641, 0.239, 0.8105], ["O", 0.6468, 0.2914, 0.7629], ["Nb", 0.6834, 0.9366, 0.3351], ["O", 0.2913, 0.4499, 0.9479], ["O", 0.7558, 0.4936, 0.7778], ["B", 0.9391, 0.3249, 0.1635], ["O", 0.0691, 0.5205, 0.1959], ["O", 0.7943, 0.5029, 0.5905], ["O", 0.1071, 0.3798, 0.579], ["B", 0.7805, 0.9314, 0.8064], ["O", 0.4609, 0.7256, 0.4657], ["O", 0.6944, 0.3202, 0.0243], ["O", 0.331, 0.0689, 0.5674], ["O", 0.4508, 0.5384, 0.5162], ["O", 0.8703, 0.1536, 0.5273], ["B", 0.1739, 0.2146, 0.7284], ["B", 0.0668, 0.3764, 0.681], ["O", 0.5415, 0.5983, 0.3536], ["O", 0.1128, 0.4556, 0.0224], ["B", 0.0377, 0.5147, 0.8114], ["B", 0.7529, 0.7646, 0.6841], ["B", 0.3224, 0.652, 0.145], ["O", 0.7271, 0.6131, 0.301], ["B", 0.7571, 0.0359, 0.9721], ["B", 0.6477, 0.6072, 0.3768], ["B", 0.4813, 0.6189, 0.4469], ["O", 0.4682, 0.4225, 0.8794], ["O", 0.615, 0.4437, 0.5649], ["O", 0.267, 0.2427, 0.675], ["O", 0.0206, 0.2106, 0.4221], ["O", 0.5774, 0.5567, 0.8001], ["O", 0.9046, 0.4303, 0.1484], ["O", 0.3466, 0.5788, 0.2246], ["B", 0.6955, 0.5192, 0.5461], ["O", 0.7158, 0.1705, 0.6365], ["O", 0.9414, 0.956, 0.6319], ["B", 0.6718, 0.7876, 0.144], ["B", 0.6424, 0.7716, 0.9502], ["O", 0.5165, 0.1606, 0.5055], ["O", 0.7759, 0.0011, 0.2464], ["O", 0.3033, 0.2747, 0.4494], ["B", 0.6617, 0.2214, 0.9826], ["B", 0.7643, 0.1369, 0.5434], ["O", 0.1896, 0.4323, 0.4165], ["B", 0.1603, 0.0077, 0.7964], ["B", 0.9641, 0.9413, 0.5263], ["O", 0.4036, 0.8946, 0.5304], ["O", 0.4523, 0.6071, 0.9364], ["O", 0.4673, 0.2097, 0.7632], ["O", 0.8905, 0.9454, 0.8142], ["O", 0.3438, 0.2752, 0.899], ["B", 0.3184, 0.9612, 0.5607], ["O", 0.6975, 0.0851, 0.4685], ["B", 0.392, 0.1899, 0.8488], ["O", 0.243, 0.9543, 0.8471], ["B", 0.3397, 0.9851, 0.8907], ["B", 0.9602, 0.5111, 0.2021], ["O", 0.1218, 0.7237, 0.3575], ["Nb", 0.379, 0.2203, 0.5686], ["Nb", 0.0374, 0.6934, 0.4614], ["O", 0.219, 0.9132, 0.5835], ["O", 0.1089, 0.7536, 0.5868], ["B", 0.3683, 0.3835, 0.9071], ["O", 0.7761, 0.7541, 0.1287], ["O", 0.6344, 0.827, 0.2397], ["B", 0.1412, 0.4715, 0.1289], ["B", 0.5038, 0.4479, 0.5542], ["O", 0.4467, 0.3598, 0.5854], ["B", 0.2793, 0.3709, 0.3967], ["O", 0.0204, 0.0368, 0.1516], ["B", 0.308, 0.476, 0.2389], ["O", 0.5555, 0.0194, 0.3739], ["O", 0.2248, 0.6474, 0.0907], ["O", 0.3486, 0.4104, 0.32], ["O", 0.7192, 0.1346, 0.0149], ["B", 0.8333, 0.6292, 0.3269], ["O", 0.6699, 0.5228, 0.017], ["O", 0.097, 0.698, 0.9573], ["B", 0.5013, 0.5309, 0.875], ["O", 0.6021, 0.7884, 0.0563], ["O", 0.0032, 0.31, 0.2561], ["O", 0.2818, 0.7366, 0.9296], ["O", 0.1621, 0.1155, 0.7744], ["O", 0.3748, 0.089, 0.8821], ["B", 0.1146, 0.4508, 0.4954], ["O", 0.9426, 0.8422, 0.4771], ["O", 0.002, 0.4588, 0.7228], ["O", 0.8688, 0.6889, 0.4163], ["B", 0.3878, 0.7848, 0.5217], ["O", 0.8343, 0.9919, 0.0338], ["O", 0.734, 0.863, 0.7345], ["B", 0.2008, 0.6958, 0.9917], ["O", 0.9171, 0.6915, 0.0168], ["O", 0.9965, 0.0236, 0.4616], ["O", 0.7183, 0.9933, 0.8768], ["O", 0.9716, 0.5853, 0.8649], ["B", 0.9697, 0.9493, 0.7382], ["O", 0.5736, 0.2116, 0.9178], ["O", 0.4011, 0.9111, 0.9442], ["B", 0.8333, 0.7871, 0.4876], ["B", 0.5826, 0.0923, 0.4542], ["O", 0.75, 0.7487, 0.9373], ["O", 0.2965, 0.7376, 0.5631]]}, "structure_after_r2scan": {"lattice_angstrom": [[12.413, 0.266, 0.427], [0.266, 11.457, -1.321], [0.427, -1.321, 13.018]], "sites_fractional": [["B", 0.6097, 0.4289, 0.1405], ["Nb", 0.3196, 0.8202, 0.9893], ["B", 0.9743, 0.1759, 0.3717], ["O", 0.2963, 0.7888, 0.1236], ["O", 0.1448, 0.2663, 0.6399], ["B", 0.613, 0.6445, 0.7621], ["B", 0.7224, 0.283, 0.8015], ["O", 0.2918, 0.4253, 0.0631], ["B", 0.1371, 0.4235, 0.8859], ["O", 0.9951, 0.5191, 0.2911], ["O", 0.7505, 0.4646, 0.4728], ["B", 0.9525, 0.1395, 0.544], ["O", 0.77, 0.3882, 0.8084], ["O", 0.6593, 0.7204, 0.7088], ["B", 0.9457, 0.6525, 0.8985], ["O", 0.8195, 0.7359, 0.61], ["B", 0.7517, 0.722, 0.9813], ["O", 0.0519, 0.4161, 0.8264], ["O", 0.7631, 0.7835, 0.4546], ["O", 0.9478, 0.1319, 0.1501], ["O", 0.9414, 0.0674, 0.3309], ["O", 0.4741, 0.8456, 0.9855], ["Nb", 0.9151, 0.9818, 0.1889], ["B", 0.7369, 0.466, 0.7494], ["B", 0.2426, 0.8631, 0.4994], ["O", 0.1286, 0.5654, 0.4925], ["O", 0.0441, 0.0981, 0.7672], ["B", 0.587, 0.2255, 0.919], ["O", 0.6904, 0.2495, 0.8923], ["Nb", 0.7049, 0.8483, 0.3517], ["O", 0.2287, 0.4735, 0.8522], ["O", 0.6729, 0.5611, 0.7991], ["B", 0.9696, 0.2387, 0.207], ["O", 0.1304, 0.439, 0.1634], ["O", 0.7656, 0.4423, 0.6437], ["O", 0.1954, 0.373, 0.5094], ["B", 0.7909, 0.9702, 0.8455], ["O", 0.5199, 0.7453, 0.4302], ["O", 0.6407, 0.3272, 0.1617], ["O", 0.3518, 0.1005, 0.3899], ["O", 0.4701, 0.5845, 0.5096], ["O", 0.873, 0.1778, 0.6239], ["B", 0.2332, 0.1919, 0.6419], ["B", 0.1345, 0.3671, 0.6015], ["O", 0.6214, 0.5651, 0.386], ["O", 0.1265, 0.3865, 0.9778], ["B", 0.0312, 0.4882, 0.7583], ["B", 0.7499, 0.7814, 0.6957], ["B", 0.2531, 0.6804, 0.1309], ["O", 0.8022, 0.5255, 0.3206], ["B", 0.7469, 0.0264, 0.0395], ["B", 0.7211, 0.5187, 0.3953], ["B", 0.5366, 0.6311, 0.4449], ["O", 0.4195, 0.4735, 0.8136], ["O", 0.5926, 0.4731, 0.5904], ["O", 0.3299, 0.2034, 0.5903], ["O", 0.9816, 0.2121, 0.4782], ["O", 0.5031, 0.647, 0.7765], ["O", 0.9693, 0.3374, 0.1644], ["O", 0.3119, 0.6089, 0.1807], ["B", 0.701, 0.4619, 0.5684], ["O", 0.6983, 0.2147, 0.707], ["O", 0.9547, 0.9356, 0.6748], ["B", 0.6538, 0.7203, 0.1414], ["B", 0.5656, 0.7965, 0.0122], ["O", 0.5481, 0.1915, 0.4766], ["O", 0.8145, 0.8918, 0.2778], ["O", 0.4, 0.3145, 0.3507], ["B", 0.6354, 0.2168, 0.0926], ["B", 0.7641, 0.1814, 0.6176], ["O", 0.2527, 0.4575, 0.3647], ["B", 0.152, 0.0886, 0.7758], ["B", 0.9694, 0.9355, 0.5724], ["O", 0.4261, 0.9101, 0.3941], ["O", 0.3595, 0.6659, 0.9054], ["O", 0.5091, 0.2323, 0.8521], ["O", 0.882, 0.0353, 0.8416], ["O", 0.3296, 0.2981, 0.8373], ["B", 0.3404, 0.9937, 0.4147], ["O", 0.7236, 0.1386, 0.5229], ["B", 0.401, 0.2169, 0.8614], ["O", 0.1871, 0.0503, 0.86], ["B", 0.2815, 0.0522, 0.9071], ["B", 0.0284, 0.431, 0.2044], ["O", 0.1315, 0.7168, 0.3311], ["Nb", 0.4036, 0.2455, 0.472], ["Nb", 0.0761, 0.7037, 0.4495], ["O", 0.247, 0.9676, 0.4659], ["O", 0.1488, 0.827, 0.5391], ["B", 0.3292, 0.4171, 0.8368], ["O", 0.7462, 0.6884, 0.0758], ["O", 0.6568, 0.7298, 0.2478], ["B", 0.1819, 0.4171, 0.065], ["B", 0.4947, 0.4866, 0.5505], ["O", 0.4216, 0.4045, 0.555], ["B", 0.3439, 0.3979, 0.3119], ["O", 0.0244, 0.8849, 0.1457], ["B", 0.3264, 0.4883, 0.157], ["O", 0.6302, 0.9985, 0.4107], ["O", 0.1616, 0.6469, 0.0818], ["O", 0.3783, 0.4251, 0.2193], ["O", 0.6996, 0.1269, 0.109], ["B", 0.9013, 0.5566, 0.3493], ["O", 0.5842, 0.5233, 0.1184], ["O", 0.0181, 0.6584, 0.973], ["B", 0.4286, 0.5951, 0.832], ["O", 0.5642, 0.7706, 0.1099], ["O", 0.9951, 0.2573, 0.3109], ["O", 0.1709, 0.7774, 0.9628], ["O", 0.2277, 0.1086, 0.7016], ["O", 0.3666, 0.1191, 0.8934], ["B", 0.1925, 0.4652, 0.4564], ["O", 0.9438, 0.8315, 0.503], ["O", 0.0678, 0.4602, 0.6543], ["O", 0.9159, 0.64, 0.4412], ["B", 0.4252, 0.8138, 0.4391], ["O", 0.81, 0.9521, 0.0796], ["O", 0.763, 0.887, 0.7629], ["B", 0.1149, 0.6997, 0.0064], ["O", 0.8442, 0.7067, 0.9175], ["O", 0.9994, 0.0281, 0.5299], ["O", 0.7257, 0.0033, 0.9361], ["O", 0.9703, 0.5909, 0.7958], ["B", 0.9607, 0.0249, 0.7626], ["O", 0.5633, 0.208, 0.0176], ["O", 0.2917, 0.9765, 0.9742], ["B", 0.8513, 0.7501, 0.5099], ["B", 0.633, 0.1102, 0.4715], ["O", 0.6603, 0.7717, 0.948], ["O", 0.3339, 0.7886, 0.492]]}, "run_times": ["r²SCAN and HSE06 on the channel's crystal in our DFT code (4 atoms): 11 s on 16 vCPUs (Intel Xeon).", "melt, quench and vibrations of the glass with PET-MAD, 6 runs (130 atoms): 2,353 to 3,696 s each on 4 vCPUs (AMD EPYC).", "r²SCAN relaxation of the glass in our DFT code, 6 runs (130 atoms): 389 to 1,082 s each on 16 vCPUs (AMD EPYC, Intel Xeon).", "levels of the glass in our DFT code, once with HSE06 and twice with dielectric-dependent PBE0, 6 runs (130 atoms): 243 to 851 s each on 16 vCPUs (AMD EPYC, Intel Xeon).", "melt and quench of the insulator on the channel with PET-MAD, 10 runs (307 atoms): 897 to 2,189 s each on 16 vCPUs (AMD EPYC, Intel Xeon).", "r²SCAN relaxation of the stack in our DFT code, 10 runs (397 atoms): 556 to 1,227 s each on 16 vCPUs (AMD EPYC, Intel Xeon)."]}